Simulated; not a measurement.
{"formula": "Ba3Nb2O5S2", "space_group": "I4/mmm", "property": "orbital make-up of the electronic states", "method": {"name": "r²SCAN, with Löwdin's projections of the states", "program": "our DFT code", "known_error": "In our tests on 61 crystals, our DFT code and VASP agreed within 0.05 eV on a centre and 1 point on a share nine times in ten, but another choice of orbitals often changes a share by 10 to 60% of itself, and typically moves a centre by 0.1 eV, or by 0.3 for an early metal's d and 0.7 for a metal's p."}, "notes": ["Our DFT code projects the states on free atoms' orbitals, made orthogonal by Löwdin's method, and our own script averages over energy, so counts and shares are approximate.", "A shell's centre is the mean energy of the middle 80% of its filled states, over all its element's atoms, and its marks are the means around their 10% and 90% points. Its count includes its share of the bonds, so a formally empty shell has one too.", "What a shell has below the lowest energy that is counted, as in the 2s bands of N, O and F, is left out, so its count can be short.", "Energies are from the Fermi level, and states are counted down to −12 eV, or −17 for Ba 5p. A shell may have gaps between its marks, so its centre is a mean and needn't be a level. Weight in a distant band can pull a mark far out, and the centre too.", "Densities of states are of both spins, and are converged to about 5%, except beside narrow peaks and in dips. Those at the Fermi level are averaged over about 0.1 eV, so beside a steep edge they take in its tail.", "The rest of the states lies in shells that aren't named, such as most elements' outer s, or in no orbital, as between the atoms. Most metals' empty p shells aren't projected on, so their neighbours' counts and shares take in part of that weight.", "The empty d shell of Ba is projected on for the shares, and not for the counts.", "The d shell of Ba is wide enough to take in part of the neighbours' states, so its weight at the Fermi level can be too high.", "These states are calculated without spin–orbit coupling, which would split Ba 5p."], "structure": {"cell": {"a": 4.196, "c": 23.894}, "sites": [["Ba", "2a", 0, 0, 0], ["Ba", "4e", 0, 0, 0.1721], ["Nb", "4e", 0, 0, 0.4162], ["O", "2b", 0, 0, 0.5], ["O", "8g", 0, 0.5, 0.0837], ["S", "4e", 0, 0, 0.3081]], "relaxed_in": "r²SCAN", "starting_structure": "a calculated one from the Alexandria database"}, "values": {"filled_shells": {"Ba 5p": {"electrons_per_atom": 5.9, "centre_eV": -13.33, "lower_mark_eV": -14.2, "upper_mark_eV": -11.2}, "Nb 4d": {"electrons_per_atom": 3.0, "centre_eV": -4.55, "lower_mark_eV": -7.3, "upper_mark_eV": -0.3}, "O 2p": {"electrons_per_atom": 5.0, "centre_eV": -5.4, "lower_mark_eV": -7.1, "upper_mark_eV": -3.9}, "S 3p": {"electrons_per_atom": 5.1, "centre_eV": -3.13, "lower_mark_eV": -4.3, "upper_mark_eV": -2.4}}, "states_at_the_fermi_level_per_eV_per_atom": 0.21, "mean_states_per_eV_per_atom_in_ranges_from_the_fermi_level": {"−1.5 to 0 eV": 0.11, "−0.3 to 0 eV": 0.24, "0 to 0.3 eV": 0.21, "0 to 1.5 eV": 0.45}, "shares_at_the_fermi_level_percent": {"Nb 4d": 80, "O 2p": 10, "S 3p": 4, "Ba 5d": 4, "the rest": 2}, "states_at_the_fermi_level_per_eV_per_atom_of_its_element": {"Ba 5d": 0.037, "Nb 4d": 1.02, "O 2p": 0.049, "S 3p": 0.057}}, "ground_state": {"method": "r²SCAN", "program": "our DFT code", "energy_above_hull_meV_per_atom": 71, "magnetic_order": "none"}, "notes_on_the_results": {"notes": ["Within 1.5 eV of the Fermi level the density of states, per eV and atom and averaged over about 0.1 eV, is highest (0.70) at +1.25 eV. Unaveraged, it is under 0.002, as in a gap or a very light band, from about −1.98 to −0.88 eV."]}, "run_times": {"this_property": ["Our DFT code, r²SCAN single point with density of states, 2 runs (12 atoms, 9×9×9 k-mesh, 16×16×16 k-mesh for the density of states): 22 to 43 s each on 16 vCPUs.", "Of these, the runs added for the analysis of the shells (methods run: r²SCAN) used 5.9 vCPU-minutes.", "Of these, the runs added for the analysis of the Fermi level (methods run: r²SCAN) used 11 vCPU-minutes.", "A calculation may also rest on runs that weren't added for it."]}}